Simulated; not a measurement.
{"formula": "SbAsTeSe2", "space_group": "R3m", "property": "Seebeck coefficient against doping and temperature", "of": {"carriers": "holes"}, "method": {"name": "Boltzmann equation at a constant relaxation time, on HSE06's bands with spin–orbit coupling, as our own script fitted them to its levels and r²SCAN's", "program": "The DFT code and BoltzTraP2 26.3.1", "known_error": "In our tests on 16 doped crystals with gaps under 1 eV in r²SCAN, it missed 66 measured coefficients by 20 μV/K in the median, and nine in ten by under 70. Our checks add no k-points between the lines that a note describes, so a value can occasionally be off by several times what they show, above all where many bands cross near an edge, as in a supercell."}, "notes": ["The undoped values hang on the gap, and the coefficient above all on the assumption that electrons and holes have the same relaxation time. At 300 K they hold only for a perfect crystal, since a real one's defects can outnumber so few carriers.", "Each mass is that of one parabolic band with as many holes and the same conductivity or Seebeck coefficient. Those are of the holes alone, and count the undoped crystal's own among them.", "The values without an axis are for grains of all orientations side by side.", "While one sign of carrier conducts, the coefficient depends on how the relaxation time changes with energy, and not on its length. The second set of values has scattering in proportion to the density of states, which in doped crystals missed measurements by more, nearly always falling short, and sometimes had the wrong sign.", "The highest power factor is sought among the dopings of 10¹⁷ to 10²¹ per cm³ that give the coefficient the carriers' own sign, and leave the Fermi level within 0.5 eV of the gap.", "Doping only moves the Fermi level in the static crystal's bands, which is crude at 10²¹ per cm³. Phonon drag and polarons are left out, and whether the crystal can be so doped or so heated isn't calculated.", "The remaining notes are on the crystal's structure and ground state.", "The ground state's two gaps alone don't show whether spin–orbit coupling has inverted the bands.", "Without spin–orbit coupling, a narrow gap in r²SCAN+rVV10 of a compound of Sb, Te, Hg or Tl can be too wide as well as too narrow.", "With spin–orbit coupling a gap in r²SCAN+rVV10 is usually too narrow, unless the bands are inverted, so it needn't be nearer the real one than the gap without."], "values": {"net_doping_per_cm3": [1e+18, 1e+19, 1e+20, 1e+21], "seebeck_coefficient_microvolt_per_K": {"300 K": [334, 197, 145, 43], "600 K": [353, 378, 224, 82], "900 K": [24, 327, 277, 116]}, "seebeck_coefficient_with_scattering_by_density_of_states_microvolt_per_K": {"300 K": [237, 69, 5, 8], "600 K": [-39, 172, 55, 25], "900 K": [-172, -42, 103, 41]}, "seebeck_coefficient_by_axis_microvolt_per_K": {"a": {"300 K": [344, 202, 146, 44], "600 K": [316, 381, 226, 84], "900 K": [-22, 304, 280, 119]}, "c": {"300 K": [313, 187, 143, 38], "600 K": [460, 370, 217, 74], "900 K": [241, 395, 270, 108]}}, "conductivity_over_relaxation_time_1e18_per_ohm_m_s": {"300 K": [0.11, 1.1, 9.5, 70], "600 K": [0.13, 0.92, 8.6, 64], "900 K": [0.68, 0.99, 7.4, 58]}, "conductivity_over_relaxation_time_by_axis_1e18_per_ohm_m_s": {"a": {"300 K": [0.11, 1.1, 10, 77], "600 K": [0.15, 0.98, 9.2, 71], "900 K": [0.84, 1.1, 8.1, 65]}, "c": {"300 K": [0.11, 0.95, 8.3, 55], "600 K": [0.1, 0.79, 7.2, 50], "900 K": [0.36, 0.74, 6.0, 45]}}, "undoped_seebeck_coefficient_microvolt_per_K": {"300 K": -211, "600 K": -65, "900 K": -29}, "undoped_seebeck_coefficient_with_scattering_by_density_of_states_microvolt_per_K": {"300 K": -412, "600 K": -250, "900 K": -176}, "undoped_seebeck_coefficient_by_axis_microvolt_per_K": {"a": {"300 K": -294, "600 K": -118, "900 K": -73}, "c": {"300 K": 123, "600 K": 195, "900 K": 191}}, "undoped_conductivity_over_relaxation_time_1e18_per_ohm_m_s": {"300 K": 0.0014, "600 K": 0.11, "900 K": 0.7}, "undoped_conductivity_over_relaxation_time_by_axis_1e18_per_ohm_m_s": {"a": {"300 K": 0.0016, "600 K": 0.13, "900 K": 0.88}, "c": {"300 K": 0.00082, "600 K": 0.055, "900 K": 0.35}}, "undoped_carriers_of_each_sign_per_cm3": {"300 K": 3900000000000000.0, "600 K": 3.9e+17, "900 K": 3.3e+18}, "fermi_level_below_the_valence_band_top_eV": {"300 K": [-0.02, 0.06, 0.16, 0.34], "600 K": [-0.14, -0.02, 0.11, 0.32], "900 K": [-0.22, -0.13, 0.05, 0.3]}, "conductivity_mass_in_electron_masses": {"300 K": [0.25, 0.27, 0.3, 0.4], "600 K": [0.3, 0.31, 0.33, 0.44], "900 K": [0.36, 0.37, 0.38, 0.48]}, "seebeck_mass_in_electron_masses": {"300 K": [0.29, 0.44, 1.3, 1.4], "600 K": [0.89, 0.97, 1.3, 1.4], "900 K": [1.2, 1.2, 1.3, 1.4]}, "highest_power_factor_over_relaxation_time_1e10_W_per_m_K2_s": {"300 K": 23, "600 K": 55, "900 K": 85}, "doping_at_that_power_factor_per_cm3": {"300 K": 2e+20, "600 K": 3e+20, "900 K": 5e+20}, "seebeck_coefficient_at_that_power_factor_microvolt_per_K": {"300 K": 113, "600 K": 144, "900 K": 158}, "gap_of_these_bands_eV": 0.32}, "structure": {"cell": {"a": 3.994, "c": 29.117}, "sites": [["Sb", "3a", 0, 0, 0], ["As", "3a", 0, 0, 0.2115], ["Te", "3a", 0, 0, 0.8235], ["Se", "3a", 0, 0, 0.3875], ["Se", "3a", 0, 0, 0.6035]], "relaxed_in": "r²SCAN+rVV10", "starting_structure": "a calculated one, made by putting other elements into a structure from the Materials Project or the Crystallography Open Database and relaxing it with the learned potential PET-OMat"}, "ground_state": {"method": "r²SCAN+rVV10", "program": "dft", "energy_above_hull_meV_per_atom": 6, "magnetic_order": "none"}, "notes_on_the_results": {"notes": ["The bands are r²SCAN's, corrected by a fit to HSE06's own levels at 40 k-points. Near the edges the fit misses a point that is left out of it by about 3 meV, on average.", "The bands have a gap of 0.32 eV, against a gap of 0.16 eV in r²SCAN with spin–orbit coupling.", "Within 0.3 eV of their top, the valence bands have maxima at a point near k = (0.01, 0.01, 0) (one valley, in one spin–orbit branch) and at a point near k = (0, 0.11, 1.11) (6 valleys, in one spin–orbit branch, 0.13 eV lower). Here k is in the reciprocal axes of the conventional cell. Valleys with a barrier of under 15 meV between them count as one. Where the coupling parts the spins, a valley that is named for a point may lie beside it. Where two bands cross, the interpolation can make the crossing look like a valley.", "The sums count the calculated bands' states within 1.2 eV of the band edges, with BoltzTraP2's limit on the Fermi function's argument (fd._FD_XMAX) set to 60. For the second set, our script finds the mean squared velocity at each energy in bins of 0.005 meV, on up to eight randomly shifted k-meshes.", "BoltzTraP2 interpolated the bands from 1,680 k-points that symmetry leaves distinct, and misses further points near the edges by about 1 meV. The crystal's lattice planes lie up to 9.7 Å apart, so each k-point near a band edge was put on a line of 16 across the zone, at right angles to those planes. As a check, the sums were repeated with lines of half as many, and with a Fourier series that is smoother from one line to the next, each time with other random shifts. That changes the given tables of Seebeck coefficients and conductivities by 4% or less, with a coefficient's size taken as at least 86 μV/K and at most 500.", "The undoped crystal's own electrons and holes change the coefficient by 10 μV/K or more up to 10¹⁸ per cm³ at 600 K and up to 10¹⁹ at 900 K, and the second set's often at heavier doping and lower temperature too. Those values hang on the gap, and on giving electrons and holes the same relaxation time."]}, "run_times": {"this_property": ["r²SCAN single point, 2 runs (5 atoms): 6 s (100 k-points) and 8 s (392 k-points) on 4 vCPUs (AMD EPYC).", "r²SCAN single point with band energies, 3 runs (5 atoms, 200 k-points): from 6 s (bands at 3 k-points) to 18 s (bands at 104 k-points) on 4 vCPUs (AMD EPYC), summing to 32 s.", "r²SCAN+SOC single point with band energies, 3 runs (5 atoms, 169 k-points): from 11 s (bands at 48 k-points) to 24 s (bands at 112 k-points) on 16 vCPUs (AMD EPYC), summing to 57 s.", "r²SCAN+SOC single point with band energies, 5 runs (5 atoms, 169 k-points): from 14 s (bands at 4 k-points) to 20 s (bands at 14 k-points) on 4 vCPUs (AMD EPYC), summing to 85 s.", "Gaussian-process model of a hybrid's correction to the bands, 3 runs: 1 s each on 4 vCPUs (Intel Xeon), summing to 3 s.", "HSE06+SOC single point with band energies, 2 runs (5 atoms, 49 k-points, light settings): 1.7 min (bands at 14 k-points) and 1.8 min (bands at 18 k-points) on 16 vCPUs (AMD EPYC).", "r²SCAN+SOC single point with band energies, 8 runs (5 atoms, 169 k-points): from 58 s (bands at 174 k-points) to 2.4 min (bands at 175 k-points) on 16 vCPUs (Intel Xeon), summing to 13 min.", "BoltzTraP2, band interpolation and Boltzmann transport, 3 runs (5 atoms, 10 bands): from 70 s to 2.4 min (both of those: 1,680 irreducible k-points) on 4 vCPUs (AMD EPYC), summing to 5.1 min.", "BoltzTraP2, band interpolation and search for valleys (5 atoms, 10 bands, 288 irreducible k-points): 28 s on 4 vCPUs (AMD EPYC).", "Together these used 5.2 vCPU-hours."]}}